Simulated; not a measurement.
{"formula": "AgAlTe2", "space_group": "I-42d", "property": "electric field gradients and quadrupole couplings", "method": {"name": "r²SCAN+rVV10", "program": "dft", "known_error": "In our tests on 74 crystals, 83 quadrupole couplings of various elements lay typically 10% from the measured ones, and within 25% four times in five, though small ones can be far off."}, "notes": ["The gradients are for atoms at rest. Vzz is the tensor's principal value of largest size. A coupling is the size of eQVzz/h, for the isotope's tabulated quadrupole moment Q (Stone, IAEA, INDC(NDS)-0833, 2021).", "Spin–orbit coupling is left out, which can move the gradients at and beside Te. In our tests it moved some heavy elements' by next to nothing, and Bi's in Bi₂Se₃ by over half.", "The remaining notes are on the crystal's structure and ground state.", "r²SCAN+rVV10 puts Cu's and Ag's filled d levels too high, so such a compound's gap is typically 0.6 to 1.1 eV too narrow, and can close.", "With spin–orbit coupling a gap in r²SCAN+rVV10 is usually too narrow, so it needn't be nearer the real one than the gap without."], "caution": "Some of these results are doubtful; see the notes after them.", "structure": {"cell": {"a": 6.346, "c": 12.017}, "sites": [["Ag", "4a", 0, 0, 0], ["Al", "4b", 0, 0, 0.5], ["Te", "8d", 0.2708, 0.25, 0.125]], "relaxed_in": "r²SCAN+rVV10", "starting_structure": "a measured one from the Crystallography Open Database"}, "values": {"sites": {"Ag": {"Vzz_1e21_V_per_m2": 2.68, "asymmetry": 0.0}, "Al": {"Vzz_1e21_V_per_m2": -0.05, "asymmetry": 0.0, "Vzz_axis": "along c", "isotope": "27Al", "quadrupole_coupling_size_MHz": 0.177, "highest_NQR_line_MHz": 0.053}, "Te": {"Vzz_1e21_V_per_m2": -19.5, "asymmetry": 0.82}}}, "ground_state": {"method": "r²SCAN+rVV10", "program": "dft", "energy_above_hull_meV_per_atom": 0, "magnetic_order": "none"}, "notes_on_the_results": {"notes": ["By Löwdin's projections, Al's p orbital along the axis of Vzz holds 0.61 electrons, and the two across it 0.61 each on average. These counts move charge from anions to cations, so they compare only between sites with like neighbours, and to about 0.03 electron. So small an imbalance says little about the gradient.", "Where the asymmetry is near 1, Vzz's sign and axis say little."]}, "run_times": {"this_property": ["r²SCAN+rVV10 single point with electric field gradients (8 atoms, 147 k-points): 21 s on 4 vCPUs (AMD EPYC).", "r²SCAN+rVV10 single point (8 atoms, 147 k-points): 25 s on 4 vCPUs (AMD EPYC).", "Together these used 3.1 vCPU-minutes."]}}